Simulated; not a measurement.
{"formula": "AgBr", "space_group": "Fm-3m", "property": "sound speeds, the Debye temperature, and rough estimates of the thermal conductivity", "method": {"name": "Christoffel's equation for sound, starting from the crystal as relaxed in r²SCAN+rVV10", "program": "dft", "run_in": "r²SCAN+rVV10", "by_quantity": ["Debye temperature, longitudinal speed of sound, transverse speed of sound: r²SCAN+rVV10, from the elastic constants"], "in_general": "The elastic constants, from strained cells in the ground state's own method, give the speeds and the Debye temperature. Cahill's model gives the conductivity of a glass, and Slack's formula a rough one for the crystal, with no scattering calculated and the anharmonicity guessed from Poisson's ratio. In our test on 51 measured crystals, with r²SCAN's elastic constants, Slack's was typically off by a factor of 2.6, either way. The ground state's own program gives the stresses. Our own scripts fit the elastic constants to them, and apply the published formulas."}, "structure": {"cell": {"a": 5.735}, "sites": [["Ag", "4a", 0, 0, 0], ["Br", "4b", 0.5, 0.5, 0.5]], "relaxed_in": "r²SCAN+rVV10", "starting_structure": "a measured one from the Crystallography Open Database"}, "values": {"longitudinal_sound_speed_of_a_polycrystal_in_km/s": 3.13, "shear_sound_speed_of_a_polycrystal_in_km/s": 1.27, "Debye_mean_of_the_sound_speeds_in_km/s": 1.41, "highest_sound_speed_in_any_direction_in_km/s": 3.42, "lowest_sound_speed_in_any_direction_in_km/s": 1.02, "acoustic_impedance_of_a_polycrystal_in_MRayl": 20.7, "Debye_temperature_from_the_elastic_constants_in_K": 146, "least_lattice_thermal_conductivity_at_300_K_by_Cahill's_model_in_W/(m_K)": 0.37, "lattice_thermal_conductivity_at_300_K_by_Slack's_formula_in_W/(m_K)": 0.7}, "notes_on_the_results": {"notes": ["Sound, from the elastic constants by the DFT code's r²SCAN+rVV10: in a polycrystal 3.13 km/s lengthwise and 1.27 in shear, from a bulk modulus of 50.3 GPa, a shear modulus of 10.7 GPa and a density of 6.61 g/cm³. Its acoustic impedance is 20.7 MRayl.", "The three waves' speeds in km/s are 3.42, 1.02 and 1.02 along a. Over all directions they range from 1.02 to 3.42.", "Debye temperature: 146 K, from a mean speed of 1.41 km/s, which is over the single crystal's directions and weights the slowest waves most.", "Cahill's model gives 0.37 W/(m K) at 300 K for the conductivity that its lattice would have as a glass, which is roughly the least that it could have.", "Slack's formula gives 0.74 W/(m K) at 300 K, for 2 atoms in the primitive cell and a Grüneisen parameter of 2.63, which is only guessed from Poisson's ratio, 0.40. No scattering of phonons was calculated."]}, "run_times": {"this_calculation": ["r²SCAN+rVV10 relaxation in a fixed cell for the elastic constants, 2 runs (2 atoms, 7×7×7 k-mesh, 1 step): 4 to 5 s each on 4 vCPUs (Intel Xeon)."]}}